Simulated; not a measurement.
{"formula": "Y3VO5(OH)3", "space_group": "P2_1/m", "property": "a calculation that gave no result", "of": {"calculation": "magnetocrystalline anisotropy", "settings": {"functional": "r2SCAN", "self-consistent": false}}, "method": {"name": "magnetocrystalline anisotropy, for the crystal as relaxed in r²SCAN+U (U = 1 eV on V)", "program": "dft"}, "notes": ["The remaining notes are on the crystal's structure and ground state.", "r²SCAN+U can choose the wrong magnetic order, or give one to a crystal that really has none.", "A U can give moments to a compound with one d electron that really has none, as it does the metal SrVO₃, and VO₂, whose ions really pair."], "caution": "The crystal's structure or ground state is in some doubt; see the notes after the results.", "structure": {"cell": {"a": 5.538, "b": 10.292, "c": 5.908, "beta": 105.21}, "sites": [["Y", "2e", 0.229, 0.25, 0.2035], ["Y", "4f", 0.3145, 0.0394, 0.6949], ["V", "2e", 0.8125, 0.25, 0.5399], ["O", "2e", 0.4309, 0.25, 0.894], ["O", "2e", 0.9309, 0.25, 0.8361], ["O", "4f", 0.004, 0.6251, 0.5971], ["O", "4f", 0.2715, 0.02, 0.0639], ["O", "4f", 0.4589, 0.6303, 0.5395], ["H", "2e", 0.6104, 0.25, 0.9139], ["H", "4f", 0.1569, 0.5451, 0.0907]], "relaxed_in": "r²SCAN+U (U = 1 eV on V)", "starting_structure": "a calculated one from the Materials Project"}, "ground_state": {"method": "r²SCAN+U", "program": "dft", "energy_above_hull_meV_per_atom": 0, "magnetic_order": "ferromagnetic", "kind_of_order_is_decided_in_this_method": false}, "notes_on_the_results": {"notes": ["The anisotropy is not settled, since second variation couldn't be solved, and self-consistent runs alone aren't made for an order of so low a symmetry. The finest k-mesh has 32 points, with a smearing of 0.05 eV.", "The remaining notes are on the crystal's structure and ground state.", "The magnetic order is undecided, since the lowest states are too close to rank with confidence.", "The gap depends on the order: in r²SCAN+U and on the same k-points, another state, with opposed spins and no net moment, has a gap that is 0.07 eV wider."]}, "run_times": {"this_calculation": ["r²SCAN single point with force-theorem magnetic anisotropy, stopped by an error (30 atoms, 32 k-points, spin-polarised): 40 s on 16 vCPUs (AMD EPYC).", "r²SCAN single point (30 atoms, 32 k-points, spin-polarised): 17 s on 16 vCPUs (AMD EPYC).", "pymatgen, Ewald sums of magnetic dipoles: 1 s on 4 vCPUs (AMD EPYC).", "Together these used 15 vCPU-minutes."]}}